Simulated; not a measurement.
{"formula": "SrCa7Mn5Ti3O22", "space_group": "P1", "property": "relaxed structure and formation energy", "method": {"name": "r²SCAN+U (U = 1.7 eV on Mn and 1.4 eV on Ti)", "program": "dft", "known_error": "On oxides and halides with a U in our tests, it missed measured formation enthalpies by 0.03 eV per atom and volumes by 1% on average. Its competing phases and elements may have used any of our builds. Put on one zero, their energies agreed within 0.13 meV per atom in nine of ten, but about one magnetic run in fifty ended in another state."}, "notes": ["The hull is built from a list of measured and predicted phases of these elements, in the same method. Most of those were relaxed by a learned potential and then loosely by DFT, which in a few left the potential's cell as it was.", "The energies of the metals with a U, and of O₂, F₂ and Cl₂, each have a shift that is fitted to measured formation enthalpies.", "A label such as Ca1 counts that element's sites, in the structure's order.", "The formation energy is relative to fcc Sr (ferromagnetic in r²SCAN, unlike the real metal; the moments lower that metal by about 8 meV per Sr atom), fcc Ca, Mn's fitted energy, Ti's fitted energy and O₂'s fitted energy.", "In our tests on oxides, the gap in r²SCAN with a U missed measured ones by 0.5 eV on average, and was about as often too wide as too narrow.", "r²SCAN+U can choose the wrong magnetic order, or give one to a crystal that really has none."], "caution": "Some of these results are doubtful; see the notes after them.", "values": {"formation_energy_eV_per_atom": -2.866, "energy_above_hull_meV_per_atom": 94, "band_gap_eV": 0.34, "gap_is_direct": false, "least_direct_gap_eV": 0.67, "density_g_per_cm3": 4.22, "volume_Å3_per_atom": 11.78, "magnetic_order": "ferrimagnetic", "kind_of_order_is_decided_in_this_method": false, "net_moment_μB_per_formula_unit": 3.0, "dimensions_of_bonding": 3, "is_polar": true, "nearest_neighbours_Å": {"Ti–O": 1.8, "Mn–O": 1.88, "Ca–O": 2.23, "Sr–O": 2.43}, "neighbours": {"Sr": "10 O at 2.43 to 3.27 Å and 4 Mn at 3.20 to 3.27 Å", "Ca1": "9 O at 2.32 to 2.97 Å [2 more O at 3.23 to 3.29 Å]", "Ca2": "9 O (8 at 2.31 to 2.71 and 1 at 3.04 Å) [1 more O at 3.23 Å]", "Ca3": "11 O at 2.40 to 3.18 Å, 1 Mn at 3.09 Å and 1 Ti at 3.13 Å [1 more O at 3.48 Å]", "Ca4 and Ca7": "8 O at 2.23 to 2.93 Å [more O from 3.13 Å]", "Ca5": "8 O (6 at 2.38 to 2.49 and 2 at 2.86 to 2.90 Å) [2 more O at 3.16 to 3.25 Å]", "Ca6": "8 O at 2.36 to 2.81 Å [2 more O at 3.25 to 3.27 Å]", "Mn1 and Mn3": "6 O at 1.90 to 2.28 Å [MnO₆ octahedron, uneven bonds, angles 79 to 102°]", "Mn2 and Mn4": "5 O at 1.88 to 1.97 Å [MnO₅ square pyramid]", "Mn5": "6 O at 1.88 to 2.00 Å [MnO₆ octahedron, angles 85 to 96°]", "Ti1": "6 O at 1.86 to 2.14 Å [TiO₆ octahedron, uneven bonds, angles 81 to 96°]", "Ti2 and Ti3": "5 O at 1.80 to 2.04 Å [TiO₅ trigonal bipyramid]", "O1": "2 Mn at 1.97 and 2.00 Å (164° apart), 3 Ca (1 at 2.44, 1 at 2.45 and 1 at 2.93 Å) and 1 Sr at 2.62 Å", "O2": "1 Mn at 1.90 Å, 1 Ti at 1.97 Å (Mn–O–Ti 162°), 1 Sr at 2.47 Å and 2 Ca at 2.50 and 2.86 Å", "O3": "1 Ti at 1.82 Å, 1 Mn at 2.21 Å, 1 Ca at 2.23 Å and 1 Sr at 2.43 Å", "O4": "1 Ti at 1.86 Å, 1 Mn at 1.97 Å (Ti–O–Mn 156°), 1 Sr at 2.45 Å and 2 Ca at 2.58 and 2.79 Å", "O5": "1 Ti at 1.80 Å, 2 Ca at 2.24 and 2.34 Å and 1 Mn at 2.28 Å", "O6": "2 Ti at 1.91 and 2.07 Å (148° apart), 2 Ca at 2.36 and 2.53 Å and 1 Sr at 3.20 Å", "O7": "2 Ti at 1.86 and 2.04 Å (153° apart) and 3 Ca (2 at 2.48 and 1 at 2.78 Å)", "O8": "1 Ti at 1.83 Å, 1 Mn at 2.21 Å, 2 Ca at 2.31 and 2.90 Å and 1 Sr at 2.68 Å", "O9": "2 Ti at 1.84 and 1.85 Å (142° apart) and 2 Ca at 2.38 and 2.57 Å", "O10 and O13": "1 Mn at 1.89 to 1.90 Å, 1 Ti at 1.98 to 2.14 Å (Mn–O–Ti 158 to 159°) and 3 Ca (2 at 2.38 to 2.57 and 1 at 2.90 to 2.96 Å)", "O11": "1 Ti at 1.84 Å, 1 Mn at 2.16 Å and 4 Ca (1 at 2.40 and 3 at 2.71 to 2.89 Å)", "O12": "1 Mn at 1.90 Å, 1 Ti at 1.97 Å (Mn–O–Ti 155°) and 4 Ca (2 at 2.37 to 2.42 and 2 at 2.97 to 3.04 Å)", "O14": "2 Mn at 1.88 and 1.97 Å (147° apart) and 2 Ca at 2.32 and 2.36 Å", "O15": "2 Mn at 1.93 and 1.94 Å (160° apart) and 4 Ca (3 at 2.32 to 2.49 and 1 at 2.81 Å)", "O16": "2 Mn at 1.94 and 1.97 Å (163° apart), 3 Ca (1 at 2.40, 1 at 2.49 and 1 at 2.66 Å) and 1 Sr at 2.90 Å", "O17": "2 Mn at 1.95 and 2.00 Å (162° apart) and 4 Ca (3 at 2.41 to 2.68 and 1 at 3.17 Å)", "O18 and O21": "2 Mn at 1.91 to 1.95 Å (152 to 157° apart) and 3 Ca at 2.31 to 2.64 Å", "O19": "2 Mn at 1.93 and 1.94 Å (163° apart), 3 Ca (1 at 2.38, 1 at 2.87 and 1 at 2.90 Å) and 1 Sr at 2.62 Å", "O20": "2 Mn at 1.88 and 1.99 Å (159° apart), 2 Ca at 2.36 and 2.50 Å and 1 Sr at 2.62 Å", "O22": "1 Mn at 1.91 Å, 1 Ti at 1.99 Å (Mn–O–Ti 159°) and 3 Ca (1 at 2.39, 1 at 2.50 and 1 at 2.71 Å)"}, "shortest_distances_of_other_pairs_Å": {"Ca–Mn": 2.97, "Sr–Ti": 3.39, "Ti–Ti": 3.49, "Ca–Ca": 3.51, "Sr–Ca": 3.67, "Mn–Mn": 3.69, "Mn–Ti": 3.7}, "lowest_mixture_of_other_formulas": [{"formula": "CaMn2O4", "space_group": "Pbcm", "share_of_atoms": 0.368, "formation_energy_eV_per_atom": -2.469}, {"formula": "CaTiO3", "space_group": "Pnma", "share_of_atoms": 0.263, "formation_energy_eV_per_atom": -3.455, "structure_is_from": "the Materials Project"}, {"formula": "Ca2MnO4", "space_group": "I4_1/acd", "share_of_atoms": 0.184, "formation_energy_eV_per_atom": -2.784, "structure_is_from": "the Materials Project"}, {"formula": "SrTiO3", "space_group": "I4/mcm", "share_of_atoms": 0.132, "formation_energy_eV_per_atom": -3.459, "structure_is_from": "the Materials Project"}, {"formula": "CaO", "space_group": "Fm-3m", "share_of_atoms": 0.053, "formation_energy_eV_per_atom": -3.293, "structure_is_from": "the Materials Project"}], "energy_above_that_mixture_meV_per_atom": 94}, "structure": {"cell": {"a": 7.618, "b": 7.718, "c": 7.614, "alpha": 89.3, "beta": 90.44, "gamma": 90.06}, "sites": [["Sr", "1a", -0.0092, -0.0188, -0.004], ["Ca", "1a", 0.5113, 0.4703, 0.5111], ["Ca", "1a", 0.5099, 0.9905, 0.5292], ["Ca", "1a", 0.5026, 0.494, 0.0357], ["Ca", "1a", 0.5094, 0.996, 1.012], ["Ca", "1a", 0.9736, 0.5279, 0.4817], ["Ca", "1a", 0.9632, 0.5073, 0.0177], ["Ca", "1a", 0.999, 0.0193, 0.4854], ["Mn", "1a", 0.2593, 0.7716, 0.2579], ["Mn", "1a", 0.748, 0.2568, 0.2568], ["Mn", "1a", 0.7535, 0.2323, 0.7547], ["Mn", "1a", 0.7437, 0.7515, 0.2596], ["Mn", "1a", 0.7463, 0.7387, 0.7519], ["Ti", "1a", 0.2523, 0.2568, 0.2578], ["Ti", "1a", 0.2423, 0.2775, 0.7555], ["Ti", "1a", 0.2475, 0.7294, 0.7428], ["O", "1a", 0, 0.7337, 0.235], ["O", "1a", -0.0064, 0.7392, 0.7869], ["O", "1a", 0.034, 0.1622, 0.7363], ["O", "1a", 0.2142, 0.0208, 0.2247], ["O", "1a", 0.2349, 0.8555, 0.5429], ["O", "1a", 0.216, 0.3315, -0.0013], ["O", "1a", 0.2952, 0.2295, 0.4978], ["O", "1a", 0.2871, 0.7971, 0.9695], ["O", "1a", 0.2193, 0.5013, 0.6745], ["O", "1a", 0.2976, 0.5296, 0.2838], ["O", "1a", 0.4737, 0.2198, 0.7934], ["O", "1a", 0.5038, 0.23, 0.2096], ["O", "1a", 0.5042, 0.7064, 0.7096], ["O", "1a", 0.5108, 0.8294, 0.2738], ["O", "1a", 0.7117, 0.5041, 0.2855], ["O", "1a", 0.7169, 0.7196, 0.0043], ["O", "1a", 0.7736, 0.4826, 0.7214], ["O", "1a", 0.7229, 0.2021, 0.5029], ["O", "1a", 0.7871, 0.2535, 0.0066], ["O", "1a", 0.7172, 0.9779, 0.7844], ["O", "1a", 0.7868, 0.7882, 0.5038], ["O", "1a", 0.9951, 0.2842, 0.2933]], "relaxed_in": "r²SCAN+U (U = 1.7 eV on Mn and 1.4 eV on Ti)", "before_relaxation": {"source": "a calculated one from the Materials Project", "space_group": "P1", "cell": {"a": 7.718, "b": 7.782, "c": 7.811, "alpha": 89.69, "beta": 89.92, "gamma": 89.96}, "sites": [["Sr", "1a", 0, 0, 0], ["Ca", "1a", 0.4978, 0.5034, 0.5074], ["Ca", "1a", 0.5113, 0.9952, 0.5123], ["Ca", "1a", 0.5124, 0.4906, 0.0388], ["Ca", "1a", 0.517, 0.9861, 0.9941], ["Ca", "1a", 0.9694, 0.5087, 0.4922], ["Ca", "1a", 0.9789, 0.5033, 0.0236], ["Ca", "1a", 0.9982, 0.0131, 0.5069], ["Mn", "1a", 0.2557, 0.7726, 0.2569], ["Mn", "1a", 0.7454, 0.2597, 0.2559], ["Mn", "1a", 0.747, 0.234, 0.7501], ["Mn", "1a", 0.7474, 0.745, 0.2593], ["Mn", "1a", 0.7519, 0.7398, 0.7522], ["Ti", "1a", 0.2523, 0.2547, 0.2606], ["Ti", "1a", 0.2541, 0.2738, 0.7597], ["Ti", "1a", 0.2537, 0.7414, 0.7497], ["O", "1a", 0.0011, 0.7212, 0.2409], ["O", "1a", 0.0016, 0.7126, 0.77], ["O", "1a", 0.0309, 0.1923, 0.7422], ["O", "1a", 0.1979, 0.0209, 0.2499], ["O", "1a", 0.2401, 0.85, 0.5421], ["O", "1a", 0.241, 0.3043, 0.001], ["O", "1a", 0.2667, 0.2624, 0.4971], ["O", "1a", 0.2671, 0.8275, 0.9693], ["O", "1a", 0.2772, 0.5067, 0.719], ["O", "1a", 0.3037, 0.5306, 0.266], ["O", "1a", 0.4659, 0.1681, 0.761], ["O", "1a", 0.503, 0.2093, 0.2316], ["O", "1a", 0.5081, 0.754, 0.7269], ["O", "1a", 0.5099, 0.8251, 0.2614], ["O", "1a", 0.7045, 0.5037, 0.2944], ["O", "1a", 0.7318, 0.7123, 0.0108], ["O", "1a", 0.7389, 0.4826, 0.702], ["O", "1a", 0.7468, 0.1914, 0.492], ["O", "1a", 0.7559, 0.2799, 0.0066], ["O", "1a", 0.7573, 0.9861, 0.7969], ["O", "1a", 0.7775, 0.797, 0.4968], ["O", "1a", 0.9929, 0.299, 0.2629]]}}, "notes_on_the_results": {"notes": ["DFT reaches this structure both by itself and after a learned potential has taken the relaxation's first steps. No distortion of lower symmetry was looked for, except any that an order of spins or orbitals brings, so the crystal may be unstable against one.", "The crystal's relaxation moved far from the starting structure.", "Through its 10 O, Sr shares faces with 4 Ca, 3 Mn and 1 Ti, edges with 1 Ca, 2 Mn and 2 Ti, and corners with 9 Ca. Through its 8 to 11 O, each Ca shares faces with 0 to 2 Sr, 0 to 5 Ca, 1 to 5 Mn and 0 to 2 Ti, edges with 0 to 1 Sr, 0 to 4 Ca, 0 to 3 Mn and 1 to 3 Ti, and corners with 0 to 4 Sr, 5 to 8 Ca, 0 to 2 Mn and 0 to 2 Ti. Through its 5 to 6 O, each Mn shares faces with 0 to 1 Sr and 3 to 4 Ca, edges with 0 to 1 Sr and 2 to 4 Ca, and corners with 0 to 2 Ca, 2 to 5 Mn (Mn–O–Mn 147 to 164°) and 0 to 4 Ti. Through its 6 O, Ti1 shares faces with 1 Sr and 3 Ca, edges with 4 Ca, and corners with 4 Mn and 2 Ti (Ti–O–Ti 148 to 153°). Through its 5 O, Ti2 shares a face with 1 Ca, edges with 1 Sr and 3 Ca, and corners with 3 Ca, 2 Mn and 3 Ti (Ti–O–Ti 142 to 153°). Through its 5 O, Ti3 shares edges with 1 Sr and 4 Ca, and corners with 3 Ca, 4 Mn and 1 Ti (Ti–O–Ti 142°).", "No other structure of this formula was found to lie lower.", "The magnetic order is undecided, since the lowest states are too close to rank with confidence.", "Against the structure on which the magnetic orders were first compared, the lowest one's relaxation strains the crystal by up to 1.3% and shifts atoms by up to 0.13 Å.", "Occupations of the d shells' natural orbitals, out of 1 for each spin, with U = 1.7 eV on Mn and 1.4 eV on Ti: Mn1, majority 1.00, 0.99 × 2, 0.97, 0.47 and minority 0.24, 0.13, 0.09, 0.08, 0.07; Mn2, majority 0.99 × 3, 0.93, 0.45 and minority 0.26, 0.20, 0.11, 0.10 × 2; Mn3, majority 1.00 × 2, 0.99, 0.95, 0.47 and minority 0.23, 0.15, 0.10, 0.08 × 2; Mn4, majority 0.99 × 3, 0.93, 0.46 and minority 0.25, 0.21, 0.11 × 2, 0.09. Other sites are left out.", "The electrons with a U may settle in several states, and this is the lowest that a search found in this cell.", "The band gap is indirect, from the zone-boundary point k = (0, 0.5, 0.5) to Γ. Both edges of the gap belong to the majority spin. The least direct gap within one spin lies at Γ. Here k is in the reciprocal axes of the conventional cell."]}, "run_times": {"relaxation_and_ground_state": ["The learned potential PET-OMat, first guess at the structure, which DFT may not use (38 atoms): 20 s on 4 vCPUs (AMD EPYC).", "r²SCAN+U single point, 66 runs (spin-polarised): from 22 s (38 atoms, 16 k-points, light settings) to 8.4 min (38 atoms, 200 k-points) on 16 vCPUs (Intel Xeon), summing to 3.0 h.", "r²SCAN+U search for the lowest filling of the orbitals, 3 runs (38 atoms, 8 k-points, spin-polarised, light settings): 31 to 39 s each on 16 vCPUs (Intel Xeon), summing to 1.8 min.", "r²SCAN+U relaxation, 9 runs (spin-polarised): from 2.2 min (38 atoms, 36 k-points, 8 steps) to 11 min (76 atoms, 24 k-points, 11 steps) on 16 vCPUs (Intel Xeon), summing to 68 min.", "r²SCAN+U single point with band energies, 2 runs (38 atoms, 96 k-points, spin-polarised): 2.9 min (bands at 29 k-points) and 7.3 min (bands at 175 k-points) on 16 vCPUs (Intel Xeon).", "Together these used 69 vCPU-hours."]}}